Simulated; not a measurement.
{"formula": "YCuTe2", "space_group": "P3m1", "property": "Pockels effect", "method": {"name": "r²SCAN perturbation theory for χ⁽²⁾, the Raman tensors and the Born charges, and r²SCAN+rVV10 finite displacements for the vibrations at Γ, in a clamped cell at 0 K and at low optical frequency", "program": "The DFT code, with our own scripts for combining those by Veithen, Gonze and Ghosez's formula", "known_error": "In our tests on three crystals whose gaps in r²SCAN are under 1.5 eV, CdSe's r was 0.9 times the measured one, GaAs's 1.4 times, and CuCl's had the wrong sign."}, "notes": ["r is in Voigt's notation, with x along a and z along c. Symmetry gives the entries that aren't listed, and all change sign in the inverted crystal.", "Each largest value is over all polarisations of the light and directions of the field. The field's sense, which isn't given, is the one that makes r positive, and its parts' signs follow that.", "A field E changes the refractive index n by −n³rE/2.", "Copper's filled 3d levels lie too high in r²SCAN, which often makes the gap far too narrow, so the electrons' response may be several times too large.", "The values leave out spin–orbit coupling.", "The remaining notes are on the crystal's structure and ground state.", "r²SCAN+rVV10 puts Cu's and Ag's filled d levels too high, so such a compound's gap is typically 0.6 to 1.1 eV too narrow, and can close.", "With spin–orbit coupling a gap in r²SCAN+rVV10 is usually too narrow, so it needn't be nearer the real one than the gap without."], "caution": "The crystal's structure or ground state is in some doubt; see the notes after the results.", "structure": {"cell": {"a": 4.323, "c": 6.856}, "sites": [["Y", "1a", 0, 0, 0], ["Cu", "1b", "1/3", "2/3", 0.3732], ["Te", "1b", "1/3", "2/3", 0.7523], ["Te", "1c", "2/3", "1/3", 0.2771]], "relaxed_in": "r²SCAN+rVV10", "starting_structure": "a calculated one from the Open Quantum Materials Database"}, "values": {"largest_r_pm_per_V": 3.47, "largest_n3r_pm_per_V": 123, "largest_n3r_over_the_permittivity_along_the_field_pm_per_V": 7.13, "of_the_largest_r": {"light_polarised": "at θ = 58° from z and φ = 30° from x", "field": "at θ = 71° from z and φ = 30° from x", "electrons_part_pm_per_V": 2.05, "ions_part_pm_per_V": 1.42, "clamped_permittivity_along_the_field": 17.7, "vibrations_that_give_most": [{"frequency_cm-1": 134, "part_pm_per_V": 1.05, "kinetic_energy": "64% on Y and 33% on Te"}, {"frequency_cm-1": 165, "part_pm_per_V": 0.86, "kinetic_energy": "51% on Cu and 45% on Te"}, {"frequency_cm-1": 70, "part_pm_per_V": -0.51, "kinetic_energy": "59% on Te, 30% on Cu and 11% on Y"}]}, "of_the_largest_n3r_over_the_permittivity": {"light_polarised": "at θ = 55° from z and φ = 30° from x", "field": "at θ = 55° from z and φ = 30° from x", "refractive_index": 3.284, "r_pm_per_V": 3.34, "electrons_part_pm_per_V": 2.06, "ions_part_pm_per_V": 1.27, "clamped_permittivity_along_the_field": 16.6, "vibrations_that_give_most": [{"frequency_cm-1": 134, "part_pm_per_V": 0.91, "kinetic_energy": "64% on Y and 33% on Te"}, {"frequency_cm-1": 165, "part_pm_per_V": 0.75, "kinetic_energy": "51% on Cu and 45% on Te"}]}, "r_pm_per_V": {"r22": -2.33, "r33": 2.28, "r51": 1.79, "r13": 0.66}, "electrons_parts_pm_per_V": {"r22": -1.73, "r33": 2.03, "r51": 0.64, "r13": 0.63}, "ions_parts_pm_per_V": {"r22": -0.6, "r33": 0.25, "r51": 1.15, "r13": 0.03}, "refractive_indices_for_light_polarised": {"across c": 3.294, "along c": 3.266}}, "ground_state": {"method": "r²SCAN+rVV10", "program": "dft", "energy_above_hull_meV_per_atom": 29, "magnetic_order": "none"}, "notes_on_the_results": {"notes": ["The electrons' response keeps r²SCAN's own gap, which is about 0.8 eV on its k-mesh, though a mesh can miss the band edges. The cell is clamped, as above its acoustic resonances, so the part that a piezoelectric strain adds is left out.", "The product n³r is largest for about the same light and field as r.", "The remaining notes are on the crystal's structure and ground state.", "Another structure of this formula, one from the Materials Project in space group P2/m, lies 7 meV per atom below the crystal."]}, "run_times": {"this_property": ["r²SCAN DFPT Raman tensors and χ⁽²⁾ with their ground state (4 atoms, 144 k-points, 1,152-point k-mesh for the density and further k-points of its own for the field's response): 90 s on 16 vCPUs (AMD EPYC).", "r²SCAN+rVV10 finite-difference Γ-point phonons with their ground state (4 atoms, 196 k-points): 17 s on 16 vCPUs (AMD EPYC).", "r²SCAN DFPT permittivity and Born charges with their ground state (4 atoms, 196 k-points, 700-point k-mesh for the density and further k-points of its own for the field's response): 65 s on 4 vCPUs (AMD EPYC).", "Together these used 33 vCPU-minutes."]}}